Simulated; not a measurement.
{"formula": "MnFeRh14", "space_group": "P4/mmm", "property": "relaxed structure and formation energy", "method": {"name": "r²SCAN", "program": "dft", "known_error": "On magnetic metals in our tests, it missed measured formation enthalpies by 0.08 eV per atom and volumes by 2% on average. Its competing phases and elements may have used any of our builds. Put on one zero, their energies agreed within 0.13 meV per atom in nine of ten, but about one magnetic run in fifty ended in another state."}, "notes": ["A learned potential took the relaxation's first steps, and DFT finished it. No distortion of lower symmetry was looked for, except any that an order of spins or orbitals brings, so the crystal may be unstable against one.", "The hull is built from a list of measured and predicted phases of these elements, in the same method. Most of those were relaxed by a learned potential and then loosely by DFT, which in a few left the potential's cell as it was.", "In our tests the cohesive energies of 22 transition metals missed by 0.4 eV per atom on average, and a compound carries its elements' errors in proportion.", "The states at the Fermi level are averaged over about 0.1 eV.", "A label such as Rh1 counts that element's sites, in the structure's order.", "The formation energy is relative to antiferromagnetic δ-Mn (lower in r²SCAN than its usual form), ferromagnetic bcc Fe and fcc Rh.", "Our list of phases has no other structure of this formula, so none was compared.", "r²SCAN puts the magnetic metals Cr, Fe and Co too low in energy beside many of their compounds, so one that has been made can seem unstable, most of all where that element is among its competing phases. In our tests, the formation energies of CoSb, Co₂P, Zr₂Co, HfCo₂, FeGe, FeSi and Cr₃Si lay about 0.1 to 0.2 eV per atom above measured ones, but those of Pt's alloys with Cr or Fe (CrPt₃, FePt, FePt₃ and Fe₃Pt) lay about as far below.", "r²SCAN can give a metal moments that are too large, or that the real one lacks, and can choose the wrong order."], "structure": {"cell": {"a": 5.364, "c": 7.599}, "sites": [["Mn", "1a", 0, 0, 0], ["Fe", "1c", 0.5, 0.5, 0], ["Rh", "1b", 0, 0, 0.5], ["Rh", "1d", 0.5, 0.5, 0.5], ["Rh", "2e", 0, 0.5, 0.5], ["Rh", "2f", 0, 0.5, 0], ["Rh", "8r", 0.2509, 0.2509, 0.2502]], "relaxed_in": "r²SCAN", "before_relaxation": {"source": "a calculated one from the Alexandria database", "space_group": "P4/mmm", "cell": {"a": 5.41, "c": 7.659}, "sites": [["Mn", "1a", 0, 0, 0], ["Fe", "1c", 0.5, 0.5, 0], ["Rh", "1b", 0, 0, 0.5], ["Rh", "1d", 0.5, 0.5, 0.5], ["Rh", "2e", 0, 0.5, 0.5], ["Rh", "2f", 0, 0.5, 0], ["Rh", "8r", 0.2503, 0.2503, 0.2476]]}}, "values": {"formation_energy_eV_per_atom": -0.073, "energy_above_hull_meV_per_atom": 23, "cohesive_energy_eV_per_atom": 5.33, "band_gap_eV": 0.0, "states_at_fermi_level_per_eV_per_atom": 1.13, "unenhanced_sommerfeld_coefficient_mJ_per_K2_per_mol_of_atoms": 2.67, "density_g_per_cm3": 11.78, "volume_Å3_per_atom": 13.67, "magnetic_order": "antiferromagnetic", "kind_of_order_is_decided_in_this_method": true, "net_moment_μB_per_formula_unit": 0.0, "dimensions_of_bonding": 3, "is_polar": false, "nearest_neighbours_Å": {"Rh–Rh": 2.67, "Fe–Rh": 2.68, "Mn–Rh": 2.68}, "neighbours": {"Mn": "12 Rh (4 at 2.68 and 8 at 2.69 Å) [cuboctahedron]", "Fe": "12 Rh at 2.68 Å [cuboctahedron]", "Rh1, Rh2 and Rh3": "12 Rh at 2.68 to 2.69 Å [cuboctahedron]", "Rh4": "2 Mn at 2.68 Å, 2 Fe at 2.68 Å and 8 Rh at 2.69 Å [cuboctahedron]", "Rh5": "10 Rh (2 at 2.67, 3 at 2.68 and 5 at 2.69 Å), 1 Fe at 2.68 Å and 1 Mn at 2.69 Å [cuboctahedron]"}, "shortest_distances_of_other_pairs_Å": {"Mn–Fe": 3.79}, "lowest_mixture_of_other_formulas": [{"formula": "FeRh7", "space_group": "Fm-3m", "share_of_atoms": 0.5, "formation_energy_eV_per_atom": -0.065, "structure_is_from": "Alexandria"}, {"formula": "MnRh7", "space_group": "Fm-3m", "share_of_atoms": 0.5, "formation_energy_eV_per_atom": -0.129, "structure_is_by_analogy": true}], "energy_above_that_mixture_meV_per_atom": 23}, "run_times": {"relaxation_and_ground_state": ["The learned potential PET-OMat, first guess at the structure, which DFT may not use (16 atoms): 7 s on 4 vCPUs (AMD EPYC).", "r²SCAN single point, 2 runs (16 atoms, spin-polarised): 25 s (36 k-points) and 67 s (150 k-points, light settings) on 4 vCPUs.", "r²SCAN relaxation, 3 runs (spin-polarised): from 36 s (16 atoms, 245 k-points, 5 steps) to 2.3 min (64 atoms, 48 k-points, 5 steps) on 16 vCPUs (Intel Xeon), summing to 4.3 min.", "r²SCAN single point, 4 runs (16 atoms, spin-polarised, light settings): from 31 s (150 k-points) to 39 s (192 k-points) on 4 vCPUs (Intel Xeon), summing to 2.4 min.", "r²SCAN single point, 13 runs (spin-polarised): from 17 s (16 atoms, 256 k-points, light settings) to 5.4 min (64 atoms, 300 k-points) on 16 vCPUs, summing to 15 min.", "r²SCAN single point with band energies (32 atoms, 600 k-points, bands at 95 k-points, spin-polarised): 4.1 min on 16 vCPUs (Intel Xeon).", "Together these used 6.6 vCPU-hours."]}}